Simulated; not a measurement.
{"title": "Selective deposition: HfCp₂Me₂ [bis(cyclopentadienyl)dimethylhafnium] on a layer of the inhibitor Hacac [acetylacetone (enol)] on amorphous HfO₂ with 6.7 OH per nm²", "layer": {"each_molecule_binds_by": "Hacac + OH* → C₅H₇O₂* + H₂O", "molecules_in_the_full_cell": 4, "molecules_per_nm2": 3.3, "note": "The layer is taken as given here, whether or not it would form and last at a process's temperature."}, "notation": "A star marks what is bound to the surface, and an inhibitor's group is written as its formula in square brackets.", "series": [{"series": "Selective deposition: HfCp₂Me₂ [bis(cyclopentadienyl)dimethylhafnium] on a layer of Hacac [acetylacetone (enol)] on each surface", "what_changes": "the surface"}, {"series": "Selective deposition: each precursor on a layer of Hacac [acetylacetone (enol)] on amorphous HfO₂ with 6.7 OH per nm²", "what_changes": "the precursor"}, {"series": "Selective deposition: HfCp₂Me₂ [bis(cyclopentadienyl)dimethylhafnium] on a layer of each inhibitor on amorphous HfO₂ with 6.7 OH per nm²", "what_changes": "the inhibitor"}], "method": {"slab": "The slab was cut from a glass that the learned potential PET-MAD-S 1.6 quenched from the melt, and that r²SCAN+rVV10 relaxed to zero stress. Its lower part is held, and carries three split water molecules. That potential placed the water, and annealed the slab, and r²SCAN+rVV10 then chose among several forms. Learned potentials proposed the layer's packing. For this record DFT relaxed all but the 49 held atoms of the slab's 153 (Hf₂₈C₂₀H₃₈O₆₇), in a periodic cell of 11.05 by 10.82 Å at 92° (1.19 nm²) that is 32.5 Å high. Those atoms and that height are the full layer's.", "dft": "Plane-wave PAW DFT in our DFT code, with a cutoff of 540 eV (around which the plane waves fade out), the Γ point alone, Gaussian smearing of 0.01 eV and a dipole correction. Each gas is one molecule in a box, at the same cutoff. Structures were converged on r²SCAN+rVV10's own forces, to 0.05 eV/Å, or at worst 0.1, unless a doubt says otherwise, by our optimiser, in which a learned potential only chooses the next point. Each energy is then a single point with a search for lower electronic states, magnetic ones included. The values in HSE06-D3(BJ), optB88-vdW, rev-vdW-DF2 and ωB97M-V are such single points on r²SCAN+rVV10's structures, and not those methods' own minima or saddles. VASP 6.6.1 repeated r²SCAN+rVV10's single points, with its own PAW datasets and a cutoff of 600 eV.", "search": "The structures were proposed by the potential PET-MAD (PET-MAD-S 1.6, learned from r²SCAN without spin), with D3(BJ) added. For binding, the whole precursor was dropped on the layer from up to 32 starts, and the lowest were briefly annealed with the layer. A reaction's own start counts as bound too, unless the potential's way in to it has a hump that would hinder it. A lower start behind such a hump is noted, or listed as a reaction if it binds by over 1.8 eV. Each search's energies count from the lowest, in DFT, of a few forms of the layer alone, among them any lower one that it had itself made. These reactions were searched, unless a note says otherwise: the sort that is fastest on the clean face and up to two others, at the roomiest places that the layer leaves, and the likeliest of a few sorts of attack on the inhibitor. For each, the precursor was lowered into the layer from up to 32 starts, held with its bonds half made, and annealed. The lowest structures were climbed to saddles, or scanned along those bonds. Where the top was low, the precursor was also drawn back out by stages, to look for a higher point on its way in. DFT then converged the best path's top and its products, but didn't follow the path between them. A saddle has a negative curvature in DFT along the reacting bonds, and may have soft unstable motions besides. Where none was reached, the top is a structure that springs held, without the springs' energy, which can lie above or below the true saddle. Where the way in has a top too, the values are for the one whose free energy at 500 K is estimated to be higher, and each rate takes whichever is higher by its own method and temperature. One search or more was repeated with springs that keep the face's reacting atoms or the attacked inhibitor in place, as its first path had strayed. That can also bar a real path, such as one that pulls an atom out of the face. Where DFT's top came out low enough for the way in to matter, that way was searched again, and its hump is given if DFT has it over 0.1 eV above the top. A second learned potential also annealed some of the best structures, and its structure is used where DFT found that clearly lower. Where that had lowered a saddle much, its products were also relaxed from there, and are given if they're clearly lower. A lower pose or path, or another reaction altogether, may exist.", "states": "All of these are r²SCAN+rVV10's, unless a key names another method. An atom's number is its place in the cell, and a bonded neighbour is any atom within about 1.3 times the sum of the covalent radii, which at a saddle can be a mere contact. Energies count from the surface before the step, with any arriving gas far away. A slab's gap and edges are those of the whole thin slab at its k-points, surface states and underside included, so they aren't the material's own. The dipole is the whole cell's, and is positive where its positive end is on top. The room above a site is the mean distance to the inhibitors' nearest heavy atom from points 1.5, 3 and 4.5 Å above it, each counted up to 6 Å. Positions are those of the precursor and the atoms that hold it, with the vacuum along +z.", "rates": "Rates are by transition-state theory, from each named method's energies on r²SCAN+rVV10's structures, with a value for each temperature. The spread is the range of the methods' logarithms. rev-vdW-DF2 and optB88-vdW are close kin, so their agreement shows little. Gases are ideal, with their translation, rigid rotation, symmetry number and spin. Estimated vibrations come from a rule of ours, which turns a gas's rigid motions into soft vibrations and is fitted to calculated ones, so their prefactors are only typical ones. On 919 calculated states, most of them outside that fit, it misses the free energy's thermal part by 12% on average (about 13-fold in a rate at 280 °C), and by far more with bulky ligands, so it's shifted to match a like calculated state where there is one. For a bulky precursor that is bonded or reacting on an insulator's layer, that shift instead comes from fits of ours to how tightly its structure is held, made on about 4,000 calculated states. With each face left out in turn, they miss those states' thermal part by 5% on average (about threefold in a rate at 250 °C). They're less sure in the most crowded states, and at a top that is no saddle. Every site is taken to cover 0.2 nm², to match the calculated one, to ignore its neighbours and to trap each molecule that strikes it while it's empty. Desorption follows from that by detailed balance. “At once” marks a constant over kT/h, about 10¹³ s⁻¹, where this theory fails and no spread is given. A reaction's rate is how fast an unreacted site is converted for good, if that were its only reaction. A product can fall back until its by-product leaves, or until a further step uses it up, which is assumed to take a second. Only the time that a site spends unreacted is counted, so a rate can exceed that step's. The rate includes the wait for a molecule, so it can't exceed the collisions, and methods that all reach that limit may still differ on the barrier. Tunnelling, other conformers and a weakly bound molecule's free gliding are left out, so the spread isn't the whole error. These are single steps on an ideal face, and not rates of growth."}, "known_errors": ["This method's transition states missed our check against measurements: r²SCAN+rVV10 put 18 of 19, mostly of small molecules on silicon and metals, lower against the gas than experiments do, and was off by 0.38 eV on average (76% of their mean size, or 3.7 decades in a rate at 250 °C), and rev-vdW-DF2 by 0.30 eV (59%). A second check judged r²SCAN+rVV10's mean errors by pass marks that we fixed beforehand. Its measurements are mostly of small molecules, and its desorptions mostly of weakly bound ones, near 200 K. The 55 free-energy barriers to desorption from metals were 22% off, mostly too high, which passes, but is no better than guessing one value for all (rev-vdW-DF2 was 30% off, mostly too low, and misses). Without Au and Ag r²SCAN+rVV10's error is 32%, which would miss. The 31 on bare oxides and graphite were 18% off, which passes (rev-vdW-DF2 was 29% off, and misses). The 20 prefactors of desorption were 1.5 decades off, mostly too high, which only just passes, but is no better than guessing one value for all. The 16 free-energy barriers to a first reaction on metals were 26% off, mostly too low, which misses (rev-vdW-DF2 was 26% off, mostly too low, and misses). The 14 free-energy barriers to a layer's decomposition on metals were 51% off, mostly too high, which misses, and is no better than guessing one value for all (rev-vdW-DF2 was 50% off, and misses). The worst was four times too high, in a perfect layer that left its fragments no free site, and 3 more layers gave no value. The 10 chances that a precursor reacts at a collision were 4.2 decades off, too high in 8, which misses, and is no better than guessing one value for all (rev-vdW-DF2 was 4.0 decades off, too high in 8, and misses). About half of those references are our estimates from the dose that saturates a face, whereas the calculation is for its best site. The 12 chances that H₂ or CH₄ reacts at a collision with a metal were 1.6 decades off, too high in 12, which passes (rev-vdW-DF2 was 1.0 decades off, too high in 10, and passes). The 43 full layers' densities were 27% off, which misses. On metals the outcome was right for 42 of 43 molecules that react on heating, and 18 of 27 that leave whole, which misses. Another 5 of its slowest cases hadn't ended. No rate was checked for a precursor of Mo, Ru or Hf, on a native oxide, or for any precursor on a layer.", "The layer is one packing in a small periodic cell, on an ideal slab, and a missing molecule repeats in every cell. A real layer has a range of gaps, and boundaries and dirt, and can spread aside to make room. A co-reactant can also change it, as by hydrolysing a silane's remaining ligands. So these numbers don't say whether a real film grows. No barrier in a layer has been checked against a measurement.", "Forty cases on layers were searched again, from another seed and with twice the effort. In r²SCAN+rVV10, 76 bound states moved by 0.06 eV on average (5% of the binding), and three were lower by 0.2 to 0.9 eV. 126 reactions' tops moved by 0.15 eV (13% of their mean distance from the gas's level): 12 were lower by 0.2 to 1.3 eV, and 14 higher by 0.2 to 1.0. So the fastest rate at 250 °C moved over a hundredfold on 17 of 75 faces. Both searches share their potentials and their rules for sites, and can miss the same path.", "Outside the rates, energies are electronic ones, extrapolated to no smearing, with no zero-point, thermal or entropy terms and no spin–orbit coupling. They hold for this slab and coverage, and the slab's size wasn't varied for this case.", "These are calculated steps on ideal slabs, and no forecast of whether or where a film grows, even where the methods agree. A rule that we built on such steps called 22 of 50 published cases of selective deposition rightly (44%), where always saying “no selectivity” gets 25."], "doubts": ["This is one patch of 1.2 nm² of one glass, whose sites differ from each other and from other patches'."], "on_the_full_layer": {"the_layer_alone": {"room_above_the_roomiest_site_Å": 3.3, "gap_eV": {"r²SCAN+rVV10": 2.52, "HSE06-D3(BJ)": 3.54}, "band_edges_from_the_vacuum_eV": {"r²SCAN+rVV10": {"highest_filled": -4.26, "lowest_empty": -1.74}, "HSE06-D3(BJ)": {"highest_filled": -4.87, "lowest_empty": -1.33}}, "dipole_e_Å": 1.54}, "binding": {"value": {"quantity": "adsorption energy of the whole precursor, which is negative where it binds", "eV": {"r²SCAN+rVV10": -0.64, "HSE06-D3(BJ)": -0.69, "optB88-vdW": -0.85, "rev-vdW-DF2": -0.56, "ωB97M-V": -0.76, "r²SCAN+rVV10 in VASP": -0.65}, "agreement": "The slab's 5 methods with dispersion agree on the sign, and span 0.29 eV, or 45% of r²SCAN+rVV10's value."}, "held_by": "no bond or hydrogen bond, going by distances", "shortest_distances_Å": {"its H to an inhibitor's H": 2.21}, "height_of_its_Hf_above_the_undisturbed_layer's_highest_heavy_atom_Å": 2.5, "bader_charge_of_the_bound_molecule_e": 0.0}, "reactions": [{"sort": "exchange of its Me with the face's O–H", "equation": "O–H* + HfCp₂Me₂ → O–Hf(C₅H₅)₂Me* + CH₄"}, {"sort": "exchange of its C₅H₅ with the face's O–H", "equation": "O–H* + HfCp₂Me₂ → O–Hf(C₅H₅)Me₂* + CpH"}, {"sort": "an attack at the O that anchors the inhibitor, with a ligand going to the face's Hf", "equation": "[C₅H₇O₂]* + HfCp₂Me₂ → Me* + [C₅H₇O₂]Hf(C₅H₅)₂Me*", "outcome": "DFT converged a saddle. On the way in between the inhibitors, the potential found no hump that lay above both its own top of the reaction and a level 1.1 eV under the gas.", "doubts": ["Some of these results are doubtful; see the notes after them."], "values": [{"quantity": "energy of the saddle, from the layer and the gas apart", "eV": {"r²SCAN+rVV10": 1.2, "HSE06-D3(BJ)": 1.15, "optB88-vdW": 0.91, "rev-vdW-DF2": 1.27, "ωB97M-V": 1.01, "r²SCAN+rVV10 in VASP": 1.19}, "agreement": "The slab's 5 methods with dispersion agree on the sign, and span 0.36 eV, or 30% of r²SCAN+rVV10's value."}, {"quantity": "barrier, from the bound precursor to the saddle", "eV": {"r²SCAN+rVV10": 1.84, "HSE06-D3(BJ)": 1.84, "optB88-vdW": 1.75, "rev-vdW-DF2": 1.83, "ωB97M-V": 1.77, "r²SCAN+rVV10 in VASP": 1.84}, "agreement": "The slab's 5 methods with dispersion span 0.09 eV, or 5% of r²SCAN+rVV10's value."}, {"quantity": "reaction energy with all the products on the surface, from the layer and the gas apart", "eV": {"r²SCAN+rVV10": -0.09, "HSE06-D3(BJ)": -0.14, "optB88-vdW": -0.3, "rev-vdW-DF2": -0.04, "ωB97M-V": -0.26, "r²SCAN+rVV10 in VASP": -0.11}, "agreement": "The slab's 5 methods with dispersion agree on the sign, and span 0.26 eV, about a value near zero."}], "states": [{"state": "the reaction's top", "energy_eV": 1.2, "lengths_Å": {"Hf154–O104": 2.22, "C175–Hf55": 2.49, "Hf154–C175": 2.6, "O104–Hf55": 4.26}, "height_of_its_Hf_above_the_undisturbed_layer's_highest_heavy_atom_Å": 1.0, "bonded_neighbours_Å": {"Hf55": "O80 1.99, O72 2.04, O70 2.19, O92 2.20, O100 2.21, O94 2.26, C175 2.49", "O104": "C102 1.28, Hf154 2.22", "Hf154": "O104 2.22, 12 C at 2.33 to 2.60", "C175": "H178 1.08, H176 1.08, H177 1.09, Hf55 2.49, Hf154 2.60"}, "bader_charges_e": {"Hf55": 2.71, "O104": -1.3, "Hf154": 2.25, "C175": -0.58}, "gap_eV": {"r²SCAN+rVV10": 2.66, "HSE06-D3(BJ)": 3.5}, "dipole_e_Å": 1.36}, {"state": "the products on the surface", "energy_eV": -0.09, "lengths_Å": {"Hf154–O104": 2.25, "C175–Hf55": 2.28, "Hf154–C175": 4.84, "O104–Hf55": 8.04}, "height_of_its_Hf_above_the_undisturbed_layer's_highest_heavy_atom_Å": 1.7, "other_changes_among_the_surface's_own_bonds": "Hf55–O118 formed, and Hf55–O100 parted", "bonded_neighbours_Å": {"Hf55": "O80 2.00, O72 2.03, O70 2.10, O92 2.20, O118 2.39, O94 2.62, C175 2.28", "O104": "C102 1.27, Hf154 2.25", "Hf154": "O100 2.17, O104 2.25, 11 C at 2.30 to 2.56", "C175": "H178 1.10, H177 1.10, H176 1.10, Hf55 2.28"}, "bader_charges_e": {"Hf55": 2.66, "O104": -1.26, "Hf154": 2.32, "C175": -0.47}, "gap_eV": {"r²SCAN+rVV10": 2.45, "HSE06-D3(BJ)": 3.43}, "dipole_e_Å": 1.52}], "positions_Å": {"the reaction's top": "Hf55 4.08 5.12 17.18; O70 5.50 6.41 16.11; O72 5.45 3.66 16.79; O80 3.24 5.27 15.38; O92 2.77 6.89 17.26; O94 2.95 3.18 16.99; O100 5.47 5.65 18.82; C102 5.38 7.32 21.21; O104 4.16 7.00 21.00; Hf154 2.38 5.90 21.75; C155 1.67 8.14 22.72; C156 1.91 8.40 21.36; C157 1.00 7.64 20.59; C158 0.13 6.97 21.49; C159 0.55 7.26 22.80; H160 2.23 8.54 23.55; H161 2.71 9.00 20.96; H162 0.94 7.61 19.51; H163 -0.71 6.35 21.22; H164 0.10 6.88 23.70; C165 2.76 5.57 24.24; C166 2.26 4.34 23.76; C167 3.23 3.78 22.89; C168 4.32 4.67 22.82; C169 4.02 5.79 23.64; H170 2.26 6.23 24.92; H171 1.30 3.90 24.00; H172 3.12 2.85 22.36; H173 5.21 4.56 22.22; H174 4.67 6.63 23.81; C175 2.89 5.00 19.36; H176 1.87 4.84 19.05; H177 3.41 4.20 19.88; H178 3.29 6.00 19.42; C179 0.78 4.28 21.26; H180 0.22 4.53 20.36; H181 0.05 4.15 22.06; H182 1.24 3.30 21.07"}, "notes_on_the_results": {"doubts": ["Its saddle wasn't followed down to the reactants and the products.", "Its product is a neutral HfC₁₆H₂₀O₂ with no bond to the face or the layer, which could desorb. That wasn't calculated, so its rate isn't that of anything's staying, and leaves out any escape before that product falls back."]}}], "not_searched": ["The clean face's reaction HfCp₂Me₂ → Hf(C₅H₅)₂Me* + Me* wasn't searched here."], "rates": {"celsius": [150, 250, 350], "gas_pressure_Pa": 10, "log10_collisions_with_a_site_per_second": [4.1, 4.1, 4.1], "the_whole_molecule": {"vibrations": "estimated", "entropy_of_adsorption_J_per_mol_K_at_250_C_and_1_bar": -190, "desorption": {"log10_prefactor_per_second_at_250_C": 17.8, "arrhenius_activation_energy_eV_at_250_C": {"r²SCAN+rVV10": 0.53, "optB88-vdW": 0.73, "HSE06-D3(BJ)": 0.58, "ωB97M-V": 0.64}, "log10_rate_constant_per_second": {"r²SCAN+rVV10": [11.5, 12.7, "at once"], "rev-vdW-DF2": [12.4, "at once", "at once"], "optB88-vdW": [9.0, 10.7, 11.8], "HSE06-D3(BJ)": [10.9, 12.2, 13.1], "ωB97M-V": [10.1, 11.6, 12.6], "spread": [3.4, null, null]}}, "log10_share_of_sites_taken_if_it_did_not_react": {"r²SCAN+rVV10": [-7.4, -8.6, -9.5], "rev-vdW-DF2": [-8.3, -9.4, -10.1], "optB88-vdW": [-4.9, -6.6, -7.8], "HSE06-D3(BJ)": [-6.7, -8.1, -9.0], "ωB97M-V": [-6.0, -7.5, -8.5], "spread": [3.4, 2.8, 2.3]}}, "reactions": [{"equation": "O–H* + HfCp₂Me₂ → O–Hf(C₅H₅)₂Me* + CH₄"}, {"equation": "O–H* + HfCp₂Me₂ → O–Hf(C₅H₅)Me₂* + CpH"}, {"equation": "[C₅H₇O₂]* + HfCp₂Me₂ → Me* + [C₅H₇O₂]Hf(C₅H₅)₂Me*, where the inhibitor's group is in square brackets", "note": "By r²SCAN+rVV10 at 250 °C its product mostly falls back, so its rate rests on the assumed further step, and would be higher if that is quicker.", "vibrations": "estimated", "over_its_transition_state_from_the_bound_molecule": {"log10_prefactor_per_second_at_250_C": 11.3, "arrhenius_activation_energy_eV_at_250_C": {"r²SCAN+rVV10": 1.86, "rev-vdW-DF2": 1.85, "optB88-vdW": 1.77, "HSE06-D3(BJ)": 1.87, "ωB97M-V": 1.79}, "log10_rate_constant_per_second": {"r²SCAN+rVV10": [-10.9, -6.6, -3.7], "rev-vdW-DF2": [-10.7, -6.5, -3.6], "optB88-vdW": [-9.8, -5.8, -3.0], "HSE06-D3(BJ)": [-10.9, -6.6, -3.8], "ωB97M-V": [-10.0, -5.9, -3.2], "spread": [1.1, 0.8, 0.8]}}, "log10_reverse_rate_constant_per_second": {"r²SCAN+rVV10": [-2.3, 0.6, 2.6], "rev-vdW-DF2": [-2.5, 0.4, 2.4], "optB88-vdW": [-1.3, 1.4, 3.2], "HSE06-D3(BJ)": [-2.3, 0.6, 2.6], "ωB97M-V": [-2.1, 0.8, 2.7], "spread": [1.2, 1.0, 0.8]}, "log10_rate_of_first_reaching_its_product_per_site_per_second": {"r²SCAN+rVV10": [-18.2, -15.3, -13.2], "rev-vdW-DF2": [-19.0, -15.9, -13.7], "optB88-vdW": [-14.7, -12.4, -10.8], "HSE06-D3(BJ)": [-17.6, -14.8, -12.8], "ωB97M-V": [-16.0, -13.4, -11.7], "spread": [4.3, 3.5, 2.9]}, "log10_rate_per_site_per_second_if_it_were_the_only_reaction": {"r²SCAN+rVV10": [-18.2, -16.0, -15.8], "rev-vdW-DF2": [-19.0, -16.4, -16.2], "optB88-vdW": [-14.7, -13.8, -14.1], "HSE06-D3(BJ)": [-17.6, -15.5, -15.4], "ωB97M-V": [-16.0, -14.3, -14.4], "spread": [4.3, 2.6, 2.1]}}]}}, "on_the_layer_with_one_molecule_missing": {"the_layer_alone": {"room_above_the_roomiest_site_Å": 3.4, "gap_eV": {"r²SCAN+rVV10": 2.68, "HSE06-D3(BJ)": 3.71}, "band_edges_from_the_vacuum_eV": {"r²SCAN+rVV10": {"highest_filled": -4.54, "lowest_empty": -1.86}, "HSE06-D3(BJ)": {"highest_filled": -5.17, "lowest_empty": -1.46}}, "dipole_e_Å": 1.35}, "binding": {"value": {"quantity": "adsorption energy of the whole precursor, which is negative where it binds", "eV": {"r²SCAN+rVV10": -0.62, "HSE06-D3(BJ)": -0.69, "optB88-vdW": -0.8, "rev-vdW-DF2": -0.54, "ωB97M-V": -0.72, "r²SCAN+rVV10 in VASP": -0.63}, "agreement": "The slab's 5 methods with dispersion agree on the sign, and span 0.26 eV, or 42% of r²SCAN+rVV10's value."}, "held_by": "no bond or hydrogen bond, going by distances", "shortest_distances_Å": {"its H to an inhibitor's H": 2.17}, "height_of_its_Hf_above_the_undisturbed_layer's_highest_heavy_atom_Å": 2.2, "bader_charge_of_the_bound_molecule_e": 0.0}, "reactions": [{"sort": "exchange of its Me with the face's O–H", "equation": "O–H* + HfCp₂Me₂ → O–Hf(C₅H₅)₂Me* + CH₄"}, {"sort": "exchange of its C₅H₅ with the face's O–H", "equation": "O–H* + HfCp₂Me₂ → O–Hf(C₅H₅)Me₂* + CpH"}, {"sort": "an attack at the O that anchors the inhibitor, with a ligand going to the face's Hf", "equation": "[C₅H₇O₂]* + HfCp₂Me₂ → Me* + [C₅H₇O₂]Hf(C₅H₅)₂Me*"}], "not_searched": ["The clean face's reaction HfCp₂Me₂ → Hf(C₅H₅)₂Me* + Me* wasn't searched here."], "rates": {"celsius": [150, 250, 350], "gas_pressure_Pa": 10, "log10_collisions_with_a_site_per_second": [4.1, 4.1, 4.1], "the_whole_molecule": {"vibrations": "estimated", "entropy_of_adsorption_J_per_mol_K_at_250_C_and_1_bar": -190, "desorption": {"log10_prefactor_per_second_at_250_C": 17.8, "arrhenius_activation_energy_eV_at_250_C": {"r²SCAN+rVV10": 0.51, "optB88-vdW": 0.69, "HSE06-D3(BJ)": 0.58, "ωB97M-V": 0.61}, "log10_rate_constant_per_second": {"r²SCAN+rVV10": [11.7, 12.9, "at once"], "rev-vdW-DF2": [12.7, "at once", "at once"], "optB88-vdW": [9.6, 11.2, 12.2], "HSE06-D3(BJ)": [10.9, 12.2, 13.1], "ωB97M-V": [10.5, 11.9, 12.9], "spread": [3.1, null, null]}}, "log10_share_of_sites_taken_if_it_did_not_react": {"r²SCAN+rVV10": [-7.6, -8.8, -9.6], "rev-vdW-DF2": [-8.6, -9.6, -10.3], "optB88-vdW": [-5.4, -7.1, -8.2], "HSE06-D3(BJ)": [-6.7, -8.1, -9.0], "ωB97M-V": [-6.4, -7.8, -8.8], "spread": [3.2, 2.5, 2.1]}}, "reactions": [{"equation": "O–H* + HfCp₂Me₂ → O–Hf(C₅H₅)₂Me* + CH₄"}, {"equation": "O–H* + HfCp₂Me₂ → O–Hf(C₅H₅)Me₂* + CpH"}, {"equation": "[C₅H₇O₂]* + HfCp₂Me₂ → Me* + [C₅H₇O₂]Hf(C₅H₅)₂Me*, where the inhibitor's group is in square brackets", "note": "By r²SCAN+rVV10 at 150 °C its product mostly falls back, so its rate rests on the assumed further step, and would be higher if that is quicker.", "vibrations": "estimated", "over_its_transition_state_from_the_bound_molecule": {"log10_prefactor_per_second_at_250_C": 11.3, "arrhenius_activation_energy_eV_at_250_C": {"r²SCAN+rVV10": 1.48, "rev-vdW-DF2": 1.53, "optB88-vdW": 1.44, "HSE06-D3(BJ)": 1.51, "ωB97M-V": 1.44}, "log10_rate_constant_per_second": {"r²SCAN+rVV10": [-6.3, -2.9, -0.6], "rev-vdW-DF2": [-6.9, -3.4, -1.1], "optB88-vdW": [-5.9, -2.6, -0.4], "HSE06-D3(BJ)": [-6.6, -3.2, -0.9], "ωB97M-V": [-5.9, -2.6, -0.4], "spread": [1.0, 0.8, 0.7]}}, "log10_reverse_rate_constant_per_second": {"r²SCAN+rVV10": [2.4, 4.3, 5.6], "rev-vdW-DF2": [2.1, 4.0, 5.4], "optB88-vdW": [2.6, 4.5, 5.8], "HSE06-D3(BJ)": [1.9, 3.9, 5.3], "ωB97M-V": [2.1, 4.1, 5.4], "spread": [0.7, 0.6, 0.5]}, "log10_rate_of_first_reaching_its_product_per_site_per_second": {"r²SCAN+rVV10": [-13.8, -11.7, -10.2], "rev-vdW-DF2": [-15.5, -13.0, -11.4], "optB88-vdW": [-11.3, -9.7, -8.5], "HSE06-D3(BJ)": [-13.4, -11.3, -9.9], "ωB97M-V": [-12.2, -10.4, -9.1], "spread": [4.2, 3.3, 2.9]}, "log10_rate_per_site_per_second_if_it_were_the_only_reaction": {"r²SCAN+rVV10": [-16.2, -16.0, -15.9], "rev-vdW-DF2": [-17.5, -17.1, -16.8], "optB88-vdW": [-14.0, -14.2, -14.3], "HSE06-D3(BJ)": [-15.3, -15.3, -15.2], "ωB97M-V": [-14.3, -14.5, -14.6], "spread": [3.5, 2.9, 2.5]}}]}}, "run_times": ["annealing of the layer with the learned potential PET-MAD and D3(BJ), 2 runs (141 to 153 atoms): 631 to 710 s each on 16 vCPUs (AMD EPYC).", "search for the precursor's poses on the layer with the learned potential PET-MAD and D3(BJ), 2 runs (170 to 182 atoms): 691 to 886 s each on 16 vCPUs (AMD EPYC).", "search for the precursor's reaction in the layer with the learned potential PET-MAD and D3(BJ), 10 runs (170 to 182 atoms): 1,654 to 3,895 s each on 16 vCPUs (AMD EPYC, Intel Xeon).", "r²SCAN+rVV10 relaxation of a molecule in our DFT code, with the learned potential PET-MAD choosing the steps (29 atoms): 43 s on 16 vCPUs (AMD EPYC).", "r²SCAN+rVV10 single point of a molecule in our DFT code, with a search for lower electronic states (29 atoms): 41 s on 16 vCPUs (AMD EPYC).", "r²SCAN+rVV10 relaxation in our DFT code, with the learned potential PET-MAD choosing the steps, 27 runs (141 to 182 atoms): 39 to 319 s each on 16 vCPUs (AMD EPYC, Intel Xeon).", "anneals by molecular dynamics, and relaxations with a learned potential, and not DFT, 10 runs (170 to 182 atoms): 65 to 243 s each on one shared H100.", "r²SCAN+rVV10 single point in our DFT code, with a search for lower electronic states, 18 runs (141 to 182 atoms): 122 to 726 s each on 16 vCPUs (AMD EPYC, Intel Xeon).", "r²SCAN+rVV10 search for a saddle in our DFT code, with the learned potential PET-MAD choosing the steps, 8 runs (170 to 182 atoms): 171 to 540 s each on 16 vCPUs (AMD EPYC, Intel Xeon).", "r²SCAN+rVV10 relaxation of a molecule in our DFT code, with the learned potential PET-MAD choosing the steps (5 atoms): 27 s on 8 vCPUs (AMD EPYC).", "r²SCAN+rVV10 single point of a molecule in our DFT code, with a search for lower electronic states (5 atoms): 23 s on 8 vCPUs (AMD EPYC).", "r²SCAN+rVV10 held relaxation in our DFT code, with the learned potential PET-MAD choosing the steps, 2 runs (170 to 182 atoms): 64 to 100 s each on 16 vCPUs (AMD EPYC).", "rev-vdW-DF2 single point in our DFT code, with a search for lower electronic states, 3 runs (141 to 170 atoms): 71 to 110 s each on 16 vCPUs (AMD EPYC).", "optB88-vdW single point in our DFT code, with a search for lower electronic states, 3 runs (141 to 170 atoms): 86 to 93 s each on 16 vCPUs (AMD EPYC).", "HSE06-D3(BJ) single point in our DFT code, with a search for lower electronic states, 2 runs (141 to 153 atoms): 24 to 25 s each on one H200.", "ωB97M-V single point in our DFT code, with a search for lower electronic states, 2 runs (141 to 153 atoms): 46 to 52 s each on one H200.", "rev-vdW-DF2 single point of a molecule in our DFT code, with a search for lower electronic states (29 atoms): 24 s on 16 vCPUs (AMD EPYC).", "optB88-vdW single point of a molecule in our DFT code, with a search for lower electronic states (29 atoms): 30 s on 16 vCPUs (AMD EPYC).", "HSE06-D3(BJ) single point of a molecule in our DFT code, with a search for lower electronic states (29 atoms): 14 s on one H200.", "ωB97M-V single point of a molecule in our DFT code, with a search for lower electronic states (29 atoms): 17 s on one H200.", "rev-vdW-DF2 single point of a molecule in our DFT code, with a search for lower electronic states (5 atoms): 16 s on 8 vCPUs (AMD EPYC).", "optB88-vdW single point of a molecule in our DFT code, with a search for lower electronic states (5 atoms): 17 s on 8 vCPUs (AMD EPYC).", "HSE06-D3(BJ) single point of a molecule in our DFT code, with a search for lower electronic states (5 atoms): 14 s on 8 vCPUs (AMD EPYC).", "ωB97M-V single point of a molecule in our DFT code, with a search for lower electronic states (5 atoms): 60 s on 8 vCPUs (AMD EPYC).", "rev-vdW-DF2 single points on 7 structures in our DFT code, with a search for lower electronic states, 2 runs (170 to 182 atoms): 431 to 523 s each on 16 vCPUs (AMD EPYC).", "optB88-vdW single points on 7 structures in our DFT code, with a search for lower electronic states, 2 runs (170 to 182 atoms): 714 to 1,967 s each on 16 vCPUs (Intel Xeon).", "HSE06-D3(BJ) single points on 7 structures in our DFT code, with a search for lower electronic states, 2 runs (170 to 182 atoms): 10,870 to 13,182 s each on 16 vCPUs (Intel Xeon).", "ωB97M-V single points on 7 structures in our DFT code, with a search for lower electronic states, 2 runs (170 to 182 atoms): 40,324 to 47,905 s each on 16 vCPUs (Intel Xeon).", "HSE06-D3(BJ) single point in our DFT code, with a search for lower electronic states (170 atoms): 617 s on 16 vCPUs (AMD EPYC).", "ωB97M-V single point in our DFT code, with a search for lower electronic states (170 atoms): 2,354 s on 16 vCPUs (AMD EPYC).", "search for the precursor's way in between the inhibitors with the learned potential PET-MAD and D3(BJ) (182 atoms): 637 s on 16 vCPUs (AMD EPYC)."]}